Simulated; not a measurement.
{"formula": "Ca2AlMoO6", "space_group": "P2_1/c", "property": "refractive index and optical absorption", "method": {"name": "r²SCAN+U by independent particles, moved to HSE06's gap, without excitons, local fields, phonons or spin–orbit coupling", "program": "dft", "known_error": "We have no test on magnets, and in our tests on 54 other crystals with direct gaps over 1.2 eV, it missed the refractive index measured below the gap by 3% on average."}, "notes": ["Those differ slightly, which adds to the error of any difference between the runs, and can by itself fail a check.", "In a magnet one shift for all transitions is crude, and those within an ion's own shell, which colour many such crystals, are missing.", "The onsets share the error of HSE06's gap. In our one test on a magnet of a 4d or 5d metal HSE06's gap was about 2 eV wider than the measured one, and in 44 magnetic insulators of 3d metals it missed by 0.7 eV on average.", "Coordinates of k are in the reciprocal axes of the conventional cell.", "The remaining notes are on the crystal's structure and ground state.", "The gap in r²SCAN+U may be too narrow, but a U on Mo or W can also open a gap in a crystal that is really a metal.", "r²SCAN+U can choose the wrong magnetic order, or give one to a crystal that really has none.", "A U can give moments to a compound with one d electron that really has none, as it does the metal SrVO₃, and VO₂, whose ions really pair."], "caution": "Some of these results are doubtful; see the notes after them.", "values": {"refractive_index_at_long_wavelengths": 2.24, "electronic_permittivity": 5.03, "refractive_index_at_589_nm": 2.02, "refractive_index_at_589_nm_by_polarisation": {"at 45° from c": 1.99, "at 11° from a": 2.07, "along b": 2.09}, "birefringence_at_long_wavelengths": 0.039, "birefringence_at_589_nm": 0.107, "abbe_number": null, "onset_of_direct_absorption_at_1_per_μm_eV": 1.74, "onset_above_band_gap_eV": 0.19, "onset_of_direct_absorption_at_10_per_μm_eV": 1.96, "direct_absorption_at_589_nm_per_μm": 23, "efficiency_of_an_ideal_solar_cell_0.5_μm_thick_by_direct_absorption_percent": 17.6}, "structure": {"cell": {"a": 5.328, "b": 5.372, "c": 9.264, "beta": 124.63}, "sites": [["Ca", "4e", 0.2402, 0.0378, 0.7467], ["Al", "2a", 0, 0, 0], ["Mo", "2d", 0.5, 0, 0.5], ["O", "4e", 0.1635, 0.2191, 0.4603], ["O", "4e", 0.2566, 0.7148, 0.4651], ["O", "4e", 0.3144, 0.0164, 0.2427]], "relaxed_in": "r²SCAN+U (U = 2.7 eV on Mo)", "starting_structure": "a calculated one from the Alexandria database"}, "ground_state": {"method": "r²SCAN+U", "program": "dft", "energy_above_hull_meV_per_atom": 8, "magnetic_order": "ferromagnetic"}, "notes_on_the_results": {"notes": ["Every transition is moved up by 0.45 eV, which makes the least direct gap 1.64 eV, as in HSE06. The band gap in HSE06 is 1.55 eV, and without phonons nothing is absorbed between the two.", "The transition across r²SCAN+U's least direct gap, at a point near k = (0.05, 0, 0.39), is weak: its Kane energy 2|p|²/m is 0.04 eV, as a mean over polarisations. That is summed over the 2 transitions within about 0.03 eV of the lowest. The first transition at that point whose mean Kane energy is 1 eV or more lies 2.23 eV higher.", "The polarisations' onsets lie close together: their spread, from where one reaches 1 per μm to where all do, is 0.06 eV.", "Up to 9 eV, the mean ε₂, smoothed, has peaks of 3.3 at 2.1 eV and 5.3 at 4.7 eV.", "Light of 589 nm lies above the direct gap, so the index there is the real part of a complex one, which we haven't tested and which can change fast with the wavelength. The mean index doesn't rise from 656 nm to 486, where it is 2.68 and 2.11, so it has no Abbe number.", "Sunlight (AM1.5G) offers 27.3 mA/cm² above the band gap of 1.55 eV, of which a film 500 nm thick on a mirror, with no reflection at its front, absorbs 15.5 by direct transitions. With only the radiative loss of a perfect absorber with that gap, a film's efficiency would be 17.6%.", "HSE06 can hold up moments and open a false gap in a compound of a 4d or 5d metal that is really a metal, as many ruthenates and molybdates are."]}, "run_times": {"this_property": ["HSE06 single point with band energies (20 atoms, 36 k-points, bands at 9 k-points, spin-polarised): 73 s on 16 vCPUs (AMD EPYC).", "PBEsol+U single point, 2 runs (20 atoms, 12 k-points, spin-polarised): 9 to 10 s each on 4 vCPUs (AMD EPYC).", "PBEsol+U search for the lowest filling of the orbitals (20 atoms, 12 k-points, spin-polarised, light settings): 96 s on 4 vCPUs (AMD EPYC).", "HSE06 single point with band energies (20 atoms, 36 k-points, bands at 9 k-points, spin-polarised): 4.5 min on 16 vCPUs (AMD EPYC).", "r²SCAN+U single point with independent-particle optics, 2 runs (20 atoms, 192 k-points, spin-polarised): 51 s (1 k-point for the optics, 55 empty bands) and 19 min (82 empty bands) on 16 vCPUs (AMD EPYC).", "Together these used 7.0 vCPU-hours."]}}